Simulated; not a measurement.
{"formula": "Ni9O10", "space_group": "P-1", "property": "relaxed structure and formation energy", "method": {"name": "r²SCAN+U (U = 2.4 eV on Ni)", "program": "dft", "known_error": "On oxides and halides with a U in our tests, it missed measured formation enthalpies by 0.03 eV per atom and volumes by 1% on average. Its competing phases and elements may have used any of our builds. Put on one zero, their energies agreed within 0.13 meV per atom in nine of ten, but about one magnetic run in fifty ended in another state."}, "notes": ["A learned potential took the relaxation's first steps, and DFT finished it. No distortion of lower symmetry was looked for, except any that an order of spins or orbitals brings, so the crystal may be unstable against one.", "The hull is built from a list of measured and predicted phases of these elements, in the same method. Most of those were relaxed by a learned potential and then loosely by DFT, which in a few left the potential's cell as it was.", "The energies of the metals with a U, and of O₂, F₂ and Cl₂, each have a shift that is fitted to measured formation enthalpies.", "A label such as Ni1 counts that element's sites, in the structure's order.", "The formation energy is relative to Ni's fitted energy and O₂'s fitted energy.", "Our list of phases has no other structure of this formula, so none was compared.", "The relaxed crystal is itself among the listed phases, one from the Materials Project.", "Its gap is called direct or indirect in the zone of the magnetic cell, which is twice as large as the crystal's primitive cell and folds its bands.", "In our tests on oxides of divalent Mn or Ni, the gap in r²SCAN with a U was mostly too narrow, by up to 1.8 eV.", "r²SCAN+U can choose the wrong magnetic order, or give one to a crystal that really has none."], "caution": "Some of these results are doubtful; see the notes after them.", "values": {"formation_energy_eV_per_atom": -1.138, "energy_above_hull_meV_per_atom": 42, "band_gap_eV": 0.57, "gap_is_direct": false, "least_direct_gap_eV": 0.75, "density_g_per_cm3": 6.39, "volume_Å3_per_atom": 9.41, "magnetic_order": "antiferromagnetic", "kind_of_order_is_decided_in_this_method": true, "net_moment_μB_per_formula_unit": 0.0, "dimensions_of_bonding": 3, "is_polar": false, "nearest_neighbours_Å": {"Ni–O": 1.88}, "neighbours": {"Ni1, Ni2 and Ni5": "6 O at 2.04 to 2.15 Å [NiO₆ octahedron, angles 79 to 103°]", "Ni3": "6 O at 2.04 to 2.10 Å [NiO₆ octahedron, angles 85 to 101°]", "Ni4": "6 O at 1.88 to 2.15 Å [NiO₆ octahedron, uneven bonds, angles 85 to 100°]", "O1 and O5": "6 Ni at 1.97 to 2.15 Å", "O2, O3 and O4": "5 Ni at 1.88 to 2.13 Å"}, "shortest_distances_of_other_pairs_Å": {"Ni–Ni": 2.87}, "lowest_mixture_of_other_formulas": [{"formula": "Ni7O8", "space_group": "Fm-3m", "share_of_atoms": 0.789, "formation_energy_eV_per_atom": -1.166, "structure_is_from": "our own calculations"}, {"formula": "NiO", "space_group": "Fm-3m", "share_of_atoms": 0.21, "formation_energy_eV_per_atom": -1.234, "structure_is_from": "the Materials Project"}], "energy_above_that_mixture_meV_per_atom": 42}, "structure": {"cell": {"a": 5.072, "b": 5.848, "c": 6.625, "alpha": 102.81, "beta": 98.16, "gamma": 106.9}, "sites": [["Ni", "1a", 0, 0, 0], ["Ni", "2i", 0.1989, 0.8934, 0.392], ["Ni", "2i", 0.2031, 0.4035, 0.3935], ["Ni", "2i", 0.39, 0.7949, 0.7991], ["Ni", "2i", 0.4024, 0.3036, 0.8047], ["O", "2i", 0.1105, 0.9421, 0.7017], ["O", "2i", 0.1192, 0.4616, 0.6889], ["O", "2i", 0.3277, 0.8868, 0.1137], ["O", "2i", 0.3316, 0.3349, 0.1085], ["O", "2i", 0.4974, 0.2462, 0.5053]], "relaxed_in": "r²SCAN+U (U = 2.4 eV on Ni)", "before_relaxation": {"source": "a calculated one from the Materials Project", "space_group": "P-1", "cell": {"a": 5.097, "b": 5.892, "c": 6.646, "alpha": 102.85, "beta": 97.9, "gamma": 106.9}, "sites": [["Ni", "1a", 0, 0, 0], ["Ni", "2i", 0.1965, 0.8936, 0.3934], ["Ni", "2i", 0.2022, 0.4029, 0.3923], ["Ni", "2i", 0.3861, 0.7934, 0.8004], ["Ni", "2i", 0.4038, 0.304, 0.807], ["O", "2i", 0.0982, 0.9487, 0.6995], ["O", "2i", 0.1083, 0.448, 0.6828], ["O", "2i", 0.3214, 0.8786, 0.1106], ["O", "2i", 0.3233, 0.3399, 0.1059], ["O", "2i", 0.4992, 0.2466, 0.5054]]}}, "notes_on_the_results": {"notes": ["Through its 6 O, each Ni shares edges with 10 to 11 Ni, and corners with 4 to 6 Ni (Ni–O–Ni 167 to 178°).", "Occupations of the d shells' natural orbitals, out of 1 for each spin, with U = 2.4 eV on Ni: Ni1, majority 1.00 × 3, 0.99 × 2 and minority 1.00 × 2, 0.99, 0.16, 0.15; Ni2, majority 1.00 × 3, 0.99 × 2 and minority 1.00 × 2, 0.99, 0.16, 0.15; Ni3, majority 1.00 × 3, 0.99 × 2 and minority 1.00 × 2, 0.99, 0.17, 0.16; Ni4, majority 1.00 × 3, 0.99, 0.63 and minority 1.00 × 3, 0.36, 0.23. Other sites are left out.", "The electrons with a U may settle in several states, and this is the lowest that a search found in this cell."]}, "run_times": {"relaxation_and_ground_state": ["The learned potential PET-OMat, first guess at the structure, which DFT may not use (19 atoms): 8 s on 4 vCPUs (Intel Xeon).", "r²SCAN+U single point, 71 runs: from 10 s (19 atoms, 60 k-points, spin-polarised) to 72 s (19 atoms, 560 k-points, spin-polarised) on 16 vCPUs (AMD EPYC), summing to 35 min.", "r²SCAN+U search for the lowest filling of the orbitals, 2 runs (spin-polarised, light settings): 39 s (38 atoms, 9 k-points) and 2.5 min (19 atoms, 18 k-points) on 4 vCPUs (AMD EPYC).", "r²SCAN+U relaxation, 3 runs (spin-polarised): from 46 s (19 atoms, 240 k-points, 5 steps) to 90 s (19 atoms, 240 k-points, 9 steps) on 16 vCPUs (AMD EPYC), summing to 3.3 min.", "r²SCAN+U single point with band energies, 3 runs (38 atoms, 144 k-points, spin-polarised): from 1.8 min (bands at 45 k-points) to 2.4 min (bands at 205 k-points) on 16 vCPUs (AMD EPYC), summing to 6.2 min.", "Together these used 12 vCPU-hours."]}}